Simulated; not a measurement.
{"formula": "SrCaZnGa", "space_group": "Amm2", "property": "orbital make-up of the electronic states", "method": {"name": "r²SCAN, with Löwdin's projections of the states", "program": "our DFT code", "known_error": "In our tests on 61 crystals, our DFT code and VASP agreed within 0.05 eV on a centre and 1 point on a share nine times in ten, but another choice of orbitals often changes a share by 10 to 60% of itself, and typically moves a centre by 0.1 eV, or by 0.3 for an early metal's d and 0.7 for a metal's p."}, "notes": ["Our DFT code projects the states on free atoms' orbitals, made orthogonal by Löwdin's method, and our own script averages over energy, so counts and shares are approximate.", "A shell's centre is the mean energy of the middle 80% of its filled states, over all its element's atoms, and its marks are the means around their 10% and 90% points. Its count includes its share of the bonds, so a formally empty shell has one too.", "In our tests against measurement (in arXiv:1505.05245 and arXiv:2007.11150), r²SCAN put the d states of Zn and Cd 1.6 to 3.2 eV too high.", "Energies are from the Fermi level, and states are counted down to −17 eV. A shell may have gaps between its marks, so its centre is a mean and needn't be a level. Weight in a distant band can pull a mark far out, and the centre too.", "Densities of states are of both spins, and are converged to about 5%, except beside narrow peaks and in dips. Those at the Fermi level are averaged over about 0.1 eV, so beside a steep edge they take in its tail.", "The rest of the states lies in shells that aren't named, such as most elements' outer s, or in no orbital, as between the atoms. Most metals' empty p shells aren't projected on, so their neighbours' counts and shares take in part of that weight.", "The empty d shells of Sr and Ca are projected on for the shares, and not for the counts.", "The d shells of Sr and Ca are wide enough to take in part of the neighbours' states, so their weight at the Fermi level can be too high."], "values": {"filled_shells": {"Zn 3d": {"electrons_per_atom": 10.0, "centre_eV": -7.21, "lower_mark_eV": -7.4, "upper_mark_eV": -7.1}, "Ga 4s": {"electrons_per_atom": 1.7, "centre_eV": -5.81, "lower_mark_eV": -7.5, "upper_mark_eV": -2.6}, "Ga 4p": {"electrons_per_atom": 3.4, "centre_eV": -1.39, "lower_mark_eV": -4.0, "upper_mark_eV": -0.2}}, "states_at_the_fermi_level_per_eV_per_atom": 0.76, "mean_states_per_eV_per_atom_in_ranges_from_the_fermi_level": {"−1.5 to 0 eV": 0.62, "−0.3 to 0 eV": 0.87, "0 to 0.3 eV": 0.61, "0 to 1.5 eV": 0.66}, "shares_at_the_fermi_level_percent": {"Ga 4p": 32, "Sr 4d": 28, "Ca 3d": 17, "Ga 4s": 1, "the rest": 22}, "states_at_the_fermi_level_per_eV_per_atom_of_its_element": {"Sr 4d": 0.86, "Ca 3d": 0.51, "Zn 3d": 0.009, "Ga 4s": 0.016, "Ga 4p": 0.96}}, "structure": {"cell": {"a": 4.545, "b": 4.162, "c": 12.028}, "sites": [["Sr", "2a", 0, 0, 0], ["Ca", "2b", 0.5, 0, 0.2876], ["Zn", "2b", 0.5, 0, 0.5982], ["Ga", "2a", 0, 0, 0.7144]], "relaxed_in": "r²SCAN", "starting_structure": "a calculated one from the Alexandria database"}, "ground_state": {"method": "r²SCAN", "program": "our DFT code", "energy_above_hull_meV_per_atom": 48, "magnetic_order": "none"}, "notes_on_the_results": {"notes": ["Within 1.5 eV of the Fermi level the density of states, per eV and atom and averaged over about 0.1 eV, is highest (0.89) at −0.25 eV. Within 1.5 eV of the Fermi level it is lowest (0.40) at the lower end of that range."]}, "run_times": {"this_property": ["Our DFT code, r²SCAN single point with density of states, 2 runs (4 atoms, 648 k-points, 4,335-point k-mesh for the density of states): 33 to 47 s each on 16 vCPUs (Intel Xeon).", "Of these, the runs added for the analysis of the shells (methods run: r²SCAN) used 13 vCPU-minutes.", "Of these, the runs added for the analysis of the Fermi level (methods run: r²SCAN) used 8.8 vCPU-minutes.", "A calculation may also rest on runs that weren't added for it."]}}